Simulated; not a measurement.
{"formula": "AgCd2GaSe4", "space_group": "Pm", "property": "lattice thermal conductivity", "of": {"temperature_K": 300}, "method": {"name": "the phonons' Boltzmann equation by relaxation times, with three-phonon and isotope scattering but none by electrons, and wave-like tunnelling between branches, on forces from r²SCAN+rVV10", "program": "The DFT code and phono3py 4.13, with our own scripts for the force constants", "known_error": "In our tests near 300 K, some in PBEsol, crystals that were too anharmonic for this method or had imaginary modes came out at 0.3 to 4 times the measured value."}, "notes": ["The crystal is taken as perfectly ordered, and any mixing of its elements on one kind of site, as in a solid solution, would usually lower the conductivity, and greatly if their masses differ widely.", "An element's sites are numbered in the order in which the structure lists them.", "The supercells' electrons are smeared by 0.2 eV, which weakens any anomaly that comes from the Fermi surface.", "The remaining notes are on the crystal's structure and ground state.", "r²SCAN+rVV10 puts Cu's and Ag's filled d levels too high, so such a compound's gap is typically 0.6 to 1.1 eV too narrow, and can close."], "caution": "Some of these results are doubtful; see the notes after them.", "values": {"conductivity_W_per_m_K": null}, "structure": {"cell": {"a": 6.955, "b": 4.15, "c": 7.418, "beta": 90.74}, "sites": [["Ag", "1a", 0, 0, 0], ["Cd", "1b", 0.0236, 0.5, 0.4978], ["Cd", "1b", 0.4805, 0.5, 0.8529], ["Ga", "1a", 0.4998, 0, 0.3322], ["Se", "1a", 0.1573, 0, 0.3217], ["Se", "1a", 0.6291, 0, 0.0341], ["Se", "1b", 0.1146, 0.5, 0.8296], ["Se", "1b", 0.6249, 0.5, 0.4947]], "relaxed_in": "r²SCAN+rVV10", "starting_structure": "a calculated one from the Materials Project"}, "ground_state": {"method": "r²SCAN+rVV10", "program": "dft", "energy_above_hull_meV_per_atom": 80, "magnetic_order": "none"}, "notes_on_the_results": {"notes": ["The conductivity isn't settled, since the fitted force constants give imaginary phonons, among them one of 22i cm⁻¹ at Γ, moving the atoms mostly along b, with 47% of its kinetic energy on Ag, 35% on Se (26% on Se3) and 17% on Cd (12% on Cd1), so the crystal may be unstable at 0 K in this method, though the error from the fit or the k-points can be as large in a soft mode.", "With the imaginary modes simply left out, phono3py gives 0.69 W/(m K) at 300 K, as a mean over directions, with principal values from 0.47 to 0.93. That is by relaxation times and tunnelling, and without four-phonon scattering. It may be far off, and counts as no value. In our test in DFT, five real crystals with modes of up to 110i cm⁻¹ came out at 0.3 to 1.9 times their measured conductivities.", "In r²SCAN+rVV10 the crystal has no gap, or one of under 0.1 eV. Heat that electrons carry, which is most of a good metal's, is left out, and so is their scattering of phonons. In our test, InAs, InSb and black phosphorus, whose calculated gaps are under 0.1 eV, came within 13% of their measured conductivities. Cu, TiC and θ-TaN came within 15% of the lattice's part in published calculations that have that scattering, but W was 4 times as high. Al was about 2 to 3.5 times as high as published even without it. TiN, HfN, TaC and NbC, which were checked for their high values, were 4 to 9 times as high as published lattice parts.", "Its harmonic spectrum, by frozen waves, leaves it unsettled whether any mode is imaginary. The lowest came out at 22i cm⁻¹ at Γ.", "The remaining notes are on the crystal's structure and ground state.", "Another structure of this formula, one from Alexandria in space group I-42m, lies 78 meV per atom below the crystal."]}, "run_times": {"this_property": ["Drawing of randomly displaced supercells: 2 s on 4 vCPUs (AMD EPYC).", "r²SCAN+rVV10 single point, 182 runs: from 13 s (32 atoms, 18 k-points) to 60 s (24 atoms, 80 k-points) on 16 vCPUs, summing to 85 min.", "phono3py, harmonic phonons, after a fit of force constants to given forces (8 atoms, 1,377 q-points): 98 s on 16 vCPUs (AMD EPYC).", "phono3py, phonon Boltzmann transport by relaxation times with three-phonon scattering, after a fit of force constants to given forces (8 atoms, 1,377 q-points): 5.6 min on 16 vCPUs (AMD EPYC).", "Together these used 25 vCPU-hours."]}}